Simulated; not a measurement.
{"formula": "LiFeN", "space_group": "Pnma", "property": "magnetic ordering temperature, exchange couplings and magnons", "method": {"name": "r²SCAN linear response, with a classical Monte Carlo", "program": "The DFT code and UppASD 6.0.2"}, "notes": ["These values belong to the calculated collinear order, which may well not be the real one, and another order would have others.", "The spins are turned slightly, with all the electrons free to relax, and the energy is mapped on E = −Σ J e·e over pairs of unit vectors, so a positive J favours parallel spins.", "The model leaves out anisotropy, which can hold a collinear order against a small gain.", "The Curie–Weiss temperature is much rougher than an ordering temperature, and can have the wrong sign where couplings compete.", "A coupling's neighbours are the number of such pairs that an atom of its first site has, on average.", "With the same couplings, quantum spins S would have mean-field and Curie–Weiss temperatures (S + 1)/S times as large as these classical ones.", "The remaining notes are on the crystal's structure and ground state.", "r²SCAN can choose the wrong magnetic order, or give one to a crystal that really has none."], "caution": "Some of these results are doubtful; see the notes after them.", "structure": {"cell": {"a": 9.939, "b": 2.919, "c": 4.649}, "sites": [["Li", "4c", 0.0481, 0.25, 0.1914], ["Fe", "4c", 0.2128, 0.25, 0.7494], ["N", "4c", 0.3539, 0.25, 0.4596]], "relaxed_in": "r²SCAN", "starting_structure": "a calculated one from the Materials Project"}, "values": {"neel_temperature_K": null, "mean_field_temperature_K": null, "curie_weiss_temperature_K": -1620, "model_keeps_the_order": false, "magnon_bandwidth_meV": null, "mean_spins_with_what_they_induce_μB": {"Fe": 3.17}, "chief_couplings": [{"pair": "Fe–Fe", "distance_Å": 2.84, "neighbours": 4, "spins": "half opposed", "J_meV": -50.8}, {"pair": "Fe–Fe", "distance_Å": 2.92, "neighbours": 2, "spins": "opposed", "J_meV": -114.2}, {"pair": "Fe–Fe", "distance_Å": 4.65, "neighbours": 2, "spins": "parallel", "J_meV": 7.2}, {"pair": "Fe–Fe", "distance_Å": 5.01, "neighbours": 2, "spins": "opposed", "J_meV": -3.7}, {"pair": "Fe–Fe", "distance_Å": 5.01, "neighbours": 2, "spins": "parallel", "J_meV": 0.7}, {"pair": "Fe–Fe", "distance_Å": 5.04, "neighbours": 2, "spins": "half opposed", "J_meV": -3.3}, {"pair": "Fe–Fe", "distance_Å": 5.04, "neighbours": 2, "spins": "half opposed", "J_meV": 0.8}, {"pair": "Fe–Fe", "distance_Å": 5.84, "neighbours": 2, "spins": "parallel", "J_meV": 5.7}]}, "ground_state": {"method": "r²SCAN", "program": "dft", "energy_above_hull_meV_per_atom": 17, "magnetic_order": "antiferromagnetic"}, "notes_on_the_results": {"notes": ["In this calculation it is an insulator, with a gap of 0.45 eV. That is judged on a k-mesh, between whose points so narrow a gap may close.", "All of one atom's couplings add up to: Fe +292 meV. In such a sum each counts as positive where it favours this order. The model fades them out between 7 and 14 Å, and each sum is of the faded ones, though the chief couplings are given whole. Pairs that the crystal's symmetry relates have different couplings in this order, which no Heisenberg model on a rigid lattice would give. One cause may be that the order strains the cell, so that the pairs' lengths differ from those listed by up to 0.07 Å. The couplings are therefore averaged for all but the magnons, and then add up to: Fe +257 meV. In the model, parallel spins lie 337 meV per spin above this order, with the structure held.", "Cooled in UppASD, the model ends in a spiral or canted state, 9.7 meV per spin below this order. That gain is 7.0% of the cooled state's energy. In that state the Fe–Fe pairs at 2.84 Å that are parallel in this order have a mean cosine of −0.20, and the Fe–Fe pairs at 2.84 Å that are opposed in this order have a mean cosine of −0.20.", "In a classical Monte Carlo (UppASD) the cooled state orders at 365 K, against 1060 K in mean field. Since that state isn't the collinear order that was calculated, neither of its temperatures is given as a value. Couplings from small turns may not hold so far from the calculated order, so they suggest only that turning some spins would lower it. In one direction its order has next to no stiffness, since its layers or chains are hardly coupled or since couplings cancel, and a lone layer or chain of such spins never quite orders. So the Monte Carlo's figure is only an estimate: the temperature at which the order spreads across the finite sample that was simulated, or across one of its layers. Whether and where the real crystal orders would depend on its anisotropy and on quantum fluctuations, which are left out.", "The response is on a k-mesh of 96 points, with a smearing of 0.05 eV.", "For Cr, Mn, Fe and Ni, r²SCAN's couplings are usually too strong (judging by Alaei et al., arXiv:2504.15764). Classical spins order too low, which partly hides that in the temperature.", "The remaining notes are on the crystal's structure and ground state.", "The crystal's relaxation moved far from the starting structure.", "The crystal lies 17 meV per atom above another structure of this formula, one from Alexandria in space group Pmn2_1.", "In its magnetic order, a distortion strains the crystal by up to 0.8% and shifts atoms by up to 0.03 Å, which is averaged out in the structure that is given.", "Without a U, the gap in r²SCAN of a compound with moments on an open d shell can be several times too narrow."]}, "run_times": {"this_property": ["r²SCAN single point (24 atoms, 60 k-points, spin-polarised, light settings): 7 s on 16 vCPUs (Intel Xeon).", "r²SCAN single point with exchange couplings (24 atoms, 96 k-points, spin-polarised): 5.1 min on 16 vCPUs (Intel Xeon).", "UppASD, classical Heisenberg Monte Carlo temperature scan with the model's ground state and spin waves (8 spins and 1,408 couplings per cell, supercells of some thousands of spins): 22 min on 2 vCPUs (AMD EPYC).", "Together these used 2.1 vCPU-hours."]}}